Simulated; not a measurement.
{"formula": "Ba3SrB24", "space_group": "P4/mmm", "property": "relaxed structure and formation energy", "method": {"name": "r²SCAN", "program": "dft", "known_error": "On alloys and other crystals with few anions or none in our tests, it missed measured formation enthalpies by 0.05 eV per atom and volumes by 1.5% on average. Its competing phases and elements may have used any of our builds. Put on one zero, their energies agreed within 0.13 meV per atom in nine of ten, but about one magnetic run in fifty ended in another state."}, "notes": ["A learned potential took the relaxation's first steps, and DFT finished it. No distortion of lower symmetry was looked for, except any that an order of spins or orbitals brings, so the crystal may be unstable against one.", "The hull is built from a list of measured and predicted phases of these elements, in the same method. Most of those were relaxed by a learned potential and then loosely by DFT, which in a few left the potential's cell as it was.", "A label such as Ba1 counts that element's sites, in the structure's order.", "Our list of phases has no other structure of this formula, so none was compared."], "caution": "Some of these results are doubtful; see the notes after them.", "structure": {"cell": {"a": 4.248, "c": 16.994}, "sites": [["Ba", "1a", 0, 0, 0], ["Ba", "2g", 0, 0, 0.2513], ["Sr", "1b", 0, 0, 0.5], ["B", "2h", 0.5, 0.5, 0.0517], ["B", "2h", 0.5, 0.5, 0.1995], ["B", "2h", 0.5, 0.5, 0.303], ["B", "2h", 0.5, 0.5, 0.45], ["B", "8t", 0.2053, 0.5, 0.1256], ["B", "8t", 0.2048, 0.5, 0.3771]], "relaxed_in": "r²SCAN", "before_relaxation": {"source": "a guess, made by putting other elements into another crystal's structure, and relaxing or resizing it with learned potentials", "space_group": "P4/mmm", "cell": {"a": 4.25, "c": 17.011}, "sites": [["Ba", "1a", 0, 0, 0], ["Ba", "2g", 0, 0, 0.2512], ["Sr", "1b", 0, 0, 0.5], ["B", "2h", 0.5, 0.5, 0.0517], ["B", "2h", 0.5, 0.5, 0.1997], ["B", "2h", 0.5, 0.5, 0.3032], ["B", "2h", 0.5, 0.5, 0.4501], ["B", "8t", 0.2052, 0.5, 0.1257], ["B", "8t", 0.205, 0.5, 0.3774]]}}, "values": {"formation_energy_eV_per_atom": -0.508, "energy_above_hull_meV_per_atom": 2, "cohesive_energy_eV_per_atom": 6.1, "band_gap_eV": 0.0, "states_at_fermi_level_per_eV_per_atom": 0.01, "unenhanced_sommerfeld_coefficient_mJ_per_K2_per_mol_of_atoms": 0.02, "density_g_per_cm3": 4.11, "volume_Å3_per_atom": 10.95, "magnetic_order": "none", "dimensions_of_bonding": 3, "is_polar": false, "nearest_neighbours_Å": {"B–B": 1.7, "Sr–B": 3.1, "Ba–B": 3.13}, "neighbours": {"Ba1 and Ba2": "24 B at 3.13 to 3.14 Å", "Sr": "24 B (16 at 3.10 and 8 at 3.12 Å)", "B1, B2, B3 and B5": "5 B at 1.74 to 1.78 Å and 4 Ba at 3.13 to 3.14 Å", "B4": "5 B (1 at 1.70 and 4 at 1.76 Å) and 4 Sr at 3.12 Å", "B6": "5 B at 1.74 to 1.78 Å, 2 Sr at 3.10 Å and 2 Ba at 3.14 Å"}, "lowest_mixture_of_other_formulas": [{"formula": "BaB6", "space_group": "Pm-3m", "share_of_atoms": 0.75, "formation_energy_eV_per_atom": -0.503, "structure_is_from": "the Materials Project"}, {"formula": "SrB6", "space_group": "Pm-3m", "share_of_atoms": 0.25, "formation_energy_eV_per_atom": -0.527, "structure_is_from": "the Materials Project"}], "energy_above_that_mixture_meV_per_atom": 2}, "notes_on_the_results": {"notes": ["The states at the Fermi level are averaged over about 0.1 eV. The mesh of k-points doesn't resolve so few, so they and the Sommerfeld coefficient are only rough.", "The formation energy is relative to bcc Ba, fcc Sr (ferromagnetic in r²SCAN, unlike the real metal; the moments lower that metal by about 8 meV per Sr atom) and α-rhombohedral B.", "The relaxed crystal is itself among the listed phases, one built by analogy with a form of Ba₃SmB₂₄.", "No moments survive from a start with parallel spins.", "Any gap is under 0.05 eV, as the valence and conduction bands touch or nearly do. They are at most 0.01 eV apart.", "Its bands, in r²SCAN, touch or overlap only slightly, and that functional can close a real gap."]}, "run_times": {"relaxation_and_ground_state": ["The learned potential PET-MAD, first guess at the structure, which DFT may not use (28 atoms): 13 s on 4 vCPUs (AMD EPYC).", "r²SCAN single point, 2 runs (28 atoms): 14 s (32 k-points, spin-polarised) and 16 s (144 k-points, light settings) on 4 vCPUs (AMD EPYC).", "r²SCAN single point, 2 runs (28 atoms): 9 s (256 k-points) and 10 s (144 k-points, spin-polarised, light settings) on 16 vCPUs (AMD EPYC).", "r²SCAN relaxation (28 atoms, 144 k-points, 5 steps): 12 s on 16 vCPUs (AMD EPYC).", "r²SCAN single point with band energies, 3 runs (28 atoms, 243 k-points): from 8 s (bands at 7 k-points) to 17 s (bands at 255 k-points) on 16 vCPUs (AMD EPYC), summing to 42 s.", "Together these used 22 vCPU-minutes."]}}